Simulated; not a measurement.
{"material": "amorphous Pd₈₀Si₂₀", "nominal_atomic_percent": {"Pd": 80.0, "Si": 20.0}, "how_its_cells_were_made": "The learned potential PET-MAD-S 1.6 cooled 6 melts of about 100 atoms (starting temperature 1700 to 2000 K) at 19 to 22 K/ps, with its pressure corrected to DFT's, to 45% of their starting temperature, and then to 300 K in a few ps. VASP, in r²SCAN at one k-point, without spin, then relaxed each glass's atoms and volume at 0 K. So fast a quench leaves more disorder than a real glass has, and the composition may really crystallise or unmix.", "cell": "Number 4 of 6. One cell's values scatter about the glass's.", "atoms_in_the_cell": {"Pd": 80, "Si": 20}, "structure": {"method": "A learned potential's quench, relaxed in r²SCAN by VASP.", "cubic_cell_side_angstrom": 11.389, "positions_angstrom": {"Pd": [[6.09, 9.51, 6.17], [10.61, 2.58, 10.13], [5.7, 1.72, 7.9], [0.7, 6.92, 0.07], [8.28, 10.52, 1.16], [1.65, 8.36, 4.04], [9.92, 2.14, 1.36], [4.75, 0.96, 5.28], [3.16, 8.54, 11.28], [8.31, 4.87, 5.83], [11.08, 8.91, 8.66], [9.74, 5.89, 1.36], [3.79, 5.61, 2.89], [3.35, 3.21, 7.78], [10.35, 6.55, 7.17], [5.79, 4.67, 0.63], [8.51, 1.0, 3.33], [1.32, 4.42, 10.2], [9.55, 8.08, 11.19], [9.2, 3.91, 3.25], [0.11, 2.29, 3.46], [7.42, 0.55, 5.85], [10.06, 5.58, 9.89], [4.83, 4.7, 9.46], [3.24, 5.79, 0.22], [5.56, 2.23, 10.59], [0.47, 0.2, 9.53], [8.13, 1.37, 10.76], [8.86, 1.3, 8.21], [9.62, 2.31, 5.47], [7.04, 5.5, 2.86], [3.7, 1.0, 1.01], [0.97, 1.01, 0.85], [4.36, 11.25, 9.82], [5.83, 4.18, 6.79], [10.86, 8.28, 2.28], [2.25, 10.14, 2.13], [6.36, 1.09, 1.71], [9.45, 6.62, 3.95], [8.36, 3.92, 0.23], [0.89, 11.15, 4.64], [3.01, 6.77, 8.99], [4.37, 8.51, 3.61], [2.42, 5.89, 5.13], [6.35, 10.56, 3.64], [6.85, 10.77, 8.63], [3.23, 10.08, 5.65], [10.79, 8.97, 5.57], [3.88, 3.56, 5.06], [11.11, 0.61, 7.0], [9.2, 10.39, 9.84], [4.08, 7.69, 6.49], [10.71, 10.96, 2.48], [2.39, 9.58, 8.83], [8.0, 7.64, 5.98], [8.43, 8.0, 8.66], [6.66, 2.92, 4.46], [5.03, 8.79, 8.81], [5.03, 10.03, 1.2], [7.53, 3.67, 9.03], [5.35, 7.29, 1.31], [7.88, 7.91, 1.93], [1.38, 2.51, 5.91], [4.69, 3.1, 2.49], [0.37, 9.65, 0.07], [11.17, 4.57, 5.08], [8.95, 10.11, 7.03], [6.86, 8.85, 10.84], [6.14, 6.58, 7.9], [7.37, 6.21, 10.46], [2.66, 1.47, 3.51], [1.82, 3.49, 1.49], [5.61, 6.21, 4.95], [2.58, 1.98, 10.06], [10.17, 3.75, 7.7], [8.8, 9.49, 3.9], [2.54, 0.61, 7.52], [0.87, 5.86, 2.69], [1.45, 7.75, 6.9], [1.29, 4.98, 7.52]], "Si": [[2.62, 7.52, 2.0], [0.13, 6.83, 4.95], [2.36, 10.88, 11.02], [6.43, 11.19, 11.02], [6.73, 8.07, 3.99], [3.78, 3.45, 0.12], [0.61, 6.75, 9.08], [0.91, 2.59, 8.34], [1.1, 10.11, 6.88], [10.25, 0.19, 0.1], [9.82, 11.34, 5.0], [4.73, 11.0, 7.37], [4.08, 10.98, 3.37], [1.89, 3.89, 3.85], [7.2, 3.23, 2.15], [7.7, 2.71, 6.78], [3.77, 5.43, 7.09], [8.32, 5.68, 8.1], [5.1, 6.98, 10.36], [11.02, 4.18, 0.51]]}}, "density": {"method": "The volume that VASP's r²SCAN gave after the learned potential's quench.", "known_error": "Against 31 measured amorphous metals it was 3% high on average, and its root-mean-square error in a change was 9%.", "g_per_cm3": 10.2}, "resistivity": {"method": "Calculated by the Kubo–Greenwood formula, in r²SCAN without spin, by our plane-wave PAW DFT code, at 500 eV on a shifted 3×3×3 mesh. The formula's delta function is broadened to a half-width of 0.1 eV at 1/e of its height. The conductivity is averaged over the axes. The structure is VASP's relaxed one, with no thermal motion, so the temperature enters only by the Fermi function. Spin–orbit coupling, localisation beyond the cell, and a real sample's impurities, voids and surfaces are left out.", "known_error": "It narrowly missed our bar on 93 measured amorphous metals with under 40% of Mn, Fe and Co. It was about 10% low on average, and the root-mean-square error of the logarithm was 26% (32% among films), against 53% for one constant. By a split made afterwards, the 71 that are based on transition metals give 21% against 28%, with 83% of clearly different pairs in the right order, where our bar is 85%. All ten that measure over 300 µΩ cm came out at 0.4 to 0.7 of that. Only one of the 93 held nitrogen, and none was a boride or phosphide of an early transition metal.", "cautions": ["Some of these results are doubtful; see the notes after them."], "at_300_k_microohm_cm": 99.1, "at_other_broadenings_microohm_cm": {"0.05 eV": 91.2, "0.2 eV": 103.0, "0.4 eV": 127.0}, "notes_on_the_results": {"cautions": ["In this cell, the program found no broadening at which the conductivity is level at 300 K.", "Among the 16 checked alloys that were calculated at under 100 µΩ cm, one constant did nearly as well as this method (27% against 24%), and so good a conductor can need a larger cell."]}}, "density_of_states": {"method": "Our sums over the same levels, in r²SCAN without spin, by our plane-wave PAW DFT code, each broadened by exp(−x²/s²) with s = 0.15 eV, and counting both spins.", "known_error": "It wasn't checked against measurements. A measured Sommerfeld coefficient is larger than the bare one, by the electrons' coupling to vibrations and spins.", "at_the_fermi_level_per_ev_and_atom": 0.42}, "run_times": ["r²SCAN ground state and Kubo–Greenwood sums in our DFT code (100 atoms): 184 s on 16 vCPUs (AMD EPYC)."]}